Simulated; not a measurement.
{"formula": "Ba3Sr3In2Ga", "space_group": "P-62m", "property": "magnetic moments under pressure", "method": {"name": "r²SCAN, from cells of slightly less and more volume with the shape and atoms relaxed, at 0 K", "program": "dft", "known_error": "In our tests of r²SCAN on three strongly magnetic metals, the net moment's fall with pressure was within 12% of the measured one in two of them, but three times too small in YFe₂, and in 29 crystals whose d ln m/d ln V was 1 or more, another meta-GGA found no magnetic order in half, and typically differed by a factor of two in the rest."}, "caution": "The crystal's structure or ground state is in some doubt; see the notes after the results.", "structure": {"cell": {"a": 9.449, "c": 4.89}, "sites": [["Ba", "3f", 0.2484, 0, 0], ["Sr", "3g", 0.5887, 0, 0.5], ["In", "2c", "1/3", "2/3", 0], ["Ga", "1b", 0, 0, 0.5]], "relaxed_in": "r²SCAN", "starting_structure": "a calculated one from the Alexandria database"}, "values": {"log_moment_slope_with_log_volume": 0.71, "hydrostatic_bulk_modulus_GPa": 19.3}, "ground_state": {"method": "r²SCAN", "program": "dft", "energy_above_hull_meV_per_atom": 82, "magnetic_order": "ferromagnetic"}, "notes_on_the_results": {"notes": ["With 2% less and more volume (steps of 0.02 in ln V), and the shape and atoms relaxed, in the same magnetic order, the pressure changes by +0.40 and −0.37 GPa, which is a bulk modulus of 19.3 GPa. Each 1% of volume changes a by 0.33% and c by 0.35%.", "The integral of the spin density's size, which is 0.26 μB per atom, changes by −1.37% when squeezed and by +1.46% when stretched, so d ln m/d ln V is 0.71. The net moment changes by −0.002 and +0.001 μB per formula unit.", "The remaining notes are on the crystal's structure and ground state.", "DFT often gives a metal weak moments that the real one lacks, so this one's may not be real."]}, "run_times": {"this_property": ["r²SCAN relaxation in a fixed cell, 7 runs (9 atoms, 270 k-points, spin-polarised): from 35 s to 56 s (both of those: 1 step) on 16 vCPUs (Intel Xeon), summing to 5.6 min."]}}